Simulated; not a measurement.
{"formula": "CaLaAgTe3", "space_group": "P2_1/m", "property": "self-trapping of a carrier as a small polaron", "of": {"carrier": "hole"}, "method": {"name": "r²SCAN+rVV10 supercell at one k-point, searched from several distortions in PBEsol, with the carrier's self-interaction avoided by taking its energy from an orbital of the distorted, neutral cell and its forces from a run with a twentieth of it", "program": "VASP 6.6.1, with our DFT code for the permittivities", "known_error": "In 34 cases in oxides and halides, of which only three were free holes, it agreed with measurement on whether a carrier traps itself."}, "notes": ["A starting distortion around a single atom was calculated for Te, and for no other element.", "Only a few of the crystal's bonds and sites were distorted, so a trap elsewhere isn't ruled out.", "The values leave out spin–orbit coupling.", "The remaining notes are on the crystal's structure and ground state.", "r²SCAN+rVV10 puts Cu's and Ag's filled d levels too high, so such a compound's gap is typically 0.6 to 1.1 eV too narrow, and can close.", "With spin–orbit coupling a gap in r²SCAN+rVV10 is usually too narrow, so it needn't be nearer the real one than the gap without."], "structure": {"cell": {"a": 8.944, "b": 4.37, "c": 9.805, "beta": 102.97}, "sites": [["Ag", "2e", 0.0803, 0.25, 0.0794], ["Ca", "2e", 0.6685, 0.25, 0.6651], ["La", "2e", 0.1865, 0.25, 0.7419], ["Te", "2e", 0.0867, 0.25, 0.3697], ["Te", "2e", 0.5815, 0.25, 0.3374], ["Te", "2e", 0.7459, 0.25, 0.9963]], "relaxed_in": "r²SCAN+rVV10", "starting_structure": "a calculated one from the Alexandria database"}, "values": {"trapping_energy_eV": 0.0}, "ground_state": {"method": "r²SCAN+rVV10", "program": "our DFT code", "energy_above_hull_meV_per_atom": 21, "magnetic_order": "none"}, "notes_on_the_results": {"notes": ["The supercell has 48 atoms, and its images lie 11.7 Å apart. In that cell, at one mean-value k-point, away from Γ, VASP relaxed five starting distortions with PBEsol, in which none bound the hole, and then the likeliest of them with r²SCAN+rVV10. In r²SCAN+rVV10, at that k-point, the undistorted cell's highest filled orbital is 73% on Te, 15% on Ag and 10% on La, counting only what lies within spheres about the atoms.", "No self-trapped hole was found. From the likeliest starting structure it spread too far to count as localised in both functionals, even when the forces that it exerts on the atoms were artificially increased. So the trapping energy is given as 0. A large polaron, wider than the cell, isn't ruled out."]}, "run_times": {"this_property": ["Our DFT code, r²SCAN single point, 2 runs (12 atoms): 14 s (24 k-points) and 23 s (100 k-points) on 4 vCPUs (AMD EPYC).", "Our DFT code, r²SCAN single point with band energies, 2 runs (12 atoms, 72 k-points): 11 s (bands at 33 k-points) and 19 s (bands at 124 k-points) on 16 vCPUs (AMD EPYC).", "Our DFT code, r²SCAN single point with band energies (12 atoms, 72 k-points, bands at 22 k-points): 20 s on 4 vCPUs (AMD EPYC).", "Our DFT code, r²SCAN DFPT Γ-point phonons, permittivity and Born charges with their ground state (12 atoms, 72 k-points, further k-points of its own for the field's response): 1.9 min on 16 vCPUs (AMD EPYC).", "pydefect, finite-size charge corrections: 2 s on 4 vCPUs (Intel Xeon)."]}}